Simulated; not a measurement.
{"formula": "K3(B12H12)Br", "space_group": "R-3m", "property": "band gap under pressure", "method": {"name": "r²SCAN, from cells of slightly less and more volume with the shape and atoms relaxed, at 0 K", "program": "dft", "known_error": "In our tests of r²SCAN on nine mostly stiff crystals without moments, the gap's dE/d ln V was on average 1.0 eV from the measured one and its dE/dP 7 meV per GPa, though a soft crystal's error per GPa can be many times that."}, "notes": ["The remaining notes are on the crystal's structure and ground state.", "The gap in r²SCAN is typically 20 to 30% too narrow, by our tests."], "structure": {"cell": {"a": 9.975, "c": 11.077}, "sites": [["K", "9d", 0.5, 0, 0.5], ["B", "18h", 0.0591, 0.9409, 0.379], ["B", "18h", 0.0959, 0.9041, 0.5289], ["H", "18h", 0.1006, 0.8994, 0.293], ["H", "18h", 0.1638, 0.8362, 0.5513], ["Br", "3a", 0, 0, 0]], "relaxed_in": "r²SCAN", "starting_structure": "a calculated one from the Materials Project"}, "values": {"gap_slope_with_pressure_meV_per_GPa": 130, "gap_slope_with_log_volume_eV": -2.36, "least_direct_gap_slope_with_log_volume_eV": -2.81, "hydrostatic_bulk_modulus_GPa": 18.2}, "ground_state": {"method": "r²SCAN", "program": "dft", "energy_above_hull_meV_per_atom": 4, "band_gap_eV": 5.5, "magnetic_order": "none"}, "notes_on_the_results": {"notes": ["With 2% less and more volume (steps of 0.02 in ln V), and the shape and atoms relaxed, the pressure changes by +0.38 and −0.34 GPa, which is a bulk modulus of 18.2 GPa. Each 1% of volume changes a by 0.31% and c by 0.38%.", "The r²SCAN gap changes by +46 meV when squeezed and by −48 meV when stretched, so dE/d ln V is −2.36 eV and dE/dP is 129.6 meV per GPa.", "The least direct gap changes by +56 meV when squeezed and by −57 meV when stretched, so its dE/d ln V is −2.81 eV and its dE/dP is 154.4 meV per GPa."]}, "run_times": {"this_property": ["r²SCAN relaxation in a fixed cell, 5 runs (28 atoms, 128 k-points): from 6 s (1 step) to 21 s (5 steps) on 16 vCPUs, summing to 56 s.", "r²SCAN single point with band energies, 3 runs (28 atoms, bands at 24 k-points): from 4 s (32 k-points) to 8 s (54 k-points) on 16 vCPUs, summing to 16 s.", "Together these used 19 vCPU-minutes."]}}